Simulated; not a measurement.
{"formula": "TiMo11", "space_group": "Cmmm", "property": "relaxed structure and formation energy", "method": {"name": "r²SCAN", "program": "dft", "known_error": "On alloys and other crystals with few anions or none in our tests, it missed measured formation enthalpies by 0.05 eV per atom and volumes by 1.5% on average. Its competing phases and elements may have used any of our builds. Put on one zero, their energies agreed within 0.13 meV per atom in nine of ten, but about one magnetic run in fifty ended in another state."}, "notes": ["A learned potential took the relaxation's first steps, and DFT finished it. No distortion of lower symmetry was looked for, except any that an order of spins or orbitals brings, so the crystal may be unstable against one.", "The hull is built from a list of measured and predicted phases of these elements, in the same method. Most of those were relaxed by a learned potential and then loosely by DFT, which in a few left the potential's cell as it was.", "In our tests the cohesive energies of 22 transition metals missed by 0.4 eV per atom on average, and a compound carries its elements' errors in proportion.", "The states at the Fermi level are averaged over about 0.1 eV.", "A label such as Mo1 counts that element's sites, in the structure's order.", "The formation energy is relative to ω-Ti (lower in r²SCAN than its usual form) and bcc Mo.", "Our list of phases has no other structure of this formula, so none was compared."], "values": {"formation_energy_eV_per_atom": -0.064, "energy_above_hull_meV_per_atom": 0, "cohesive_energy_eV_per_atom": 5.62, "band_gap_eV": 0.0, "states_at_fermi_level_per_eV_per_atom": 0.52, "unenhanced_sommerfeld_coefficient_mJ_per_K2_per_mol_of_atoms": 1.23, "density_g_per_cm3": 9.77, "volume_Å3_per_atom": 15.62, "magnetic_order": "none", "dimensions_of_bonding": 3, "is_polar": false, "nearest_neighbours_Å": {"Mo–Mo": 2.71, "Ti–Mo": 2.73}, "neighbours": {"Ti": "14 Mo (8 at 2.73 to 2.74 and 6 at 3.14 to 3.15 Å)", "Mo1": "12 Mo (4 at 2.72, 4 at 2.73 and 4 at 3.15 Å) and 2 Ti at 3.15 Å", "Mo2": "12 Mo (8 at 2.72 to 2.73 and 4 at 3.15 to 3.17 Å) and 2 Ti at 3.14 Å", "Mo3": "14 Mo (8 at 2.71 to 2.73 and 6 at 3.14 to 3.15 Å)", "Mo4": "12 Mo (6 at 2.72 to 2.73 and 6 at 3.13 to 3.17 Å) and 2 Ti at 2.73 Å", "Mo5": "13 Mo (7 at 2.71 to 2.73 and 6 at 3.13 to 3.16 Å) and 1 Ti at 2.74 Å"}, "lowest_mixture_of_other_formulas": [{"formula": "TiMo15", "space_group": "Cmmm", "share_of_atoms": 0.571, "formation_energy_eV_per_atom": -0.049, "structure_is_by_analogy": true}, {"formula": "TiMo8", "space_group": "I4/mmm", "share_of_atoms": 0.429, "formation_energy_eV_per_atom": -0.084, "structure_is_from": "OQMD"}], "energy_above_that_mixture_meV_per_atom": 0}, "structure": {"cell": {"a": 4.457, "b": 13.352, "c": 6.301}, "sites": [["Ti", "2a", 0, 0, 0], ["Mo", "2d", 0, 0, 0.5], ["Mo", "4i", 0, 0.3346, 0], ["Mo", "4j", 0, 0.3328, 0.5], ["Mo", "4l", 0, 0.5, 0.2513], ["Mo", "8n", 0, 0.1677, 0.2507]], "relaxed_in": "r²SCAN", "before_relaxation": {"source": "a guess, made by putting other elements into another crystal's structure, and relaxing or resizing it with learned potentials", "space_group": "Cmmm", "cell": {"a": 4.468, "b": 13.381, "c": 6.313}, "sites": [["Ti", "2a", 0, 0, 0], ["Mo", "2d", 0, 0, 0.5], ["Mo", "4i", 0, 0.3348, 0], ["Mo", "4j", 0, 0.3326, 0.5], ["Mo", "4l", 0, 0.5, 0.2512], ["Mo", "8n", 0, 0.1677, 0.2513]]}}, "notes_on_the_results": {"notes": ["The relaxed crystal is itself among the listed phases, one built by analogy with a form of TiV₆Mo₅.", "No lower state came from starting with parallel spins."]}, "run_times": {"relaxation_and_ground_state": ["The learned potential PET-MAD, first guess at the structure, which DFT may not use (12 atoms): 12 s on 4 vCPUs (AMD EPYC).", "r²SCAN single point, 5 runs (12 atoms): from 14 s (162 k-points, light settings) to 56 s (480 k-points) on 4 vCPUs (Intel Xeon), summing to 3.2 min.", "r²SCAN relaxation, 2 runs (12 atoms): 9 s (192 k-points, 6 steps) and 43 s (480 k-points, 5 steps) on 16 vCPUs.", "r²SCAN single point with band energies (12 atoms, 270 k-points, bands at 214 k-points): 35 s on 16 vCPUs (Intel Xeon).", "Together these used 37 vCPU-minutes."]}}